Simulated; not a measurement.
{"material": "amorphous Si₅₄Al₃₃Ca₁₃ oxide", "nominal_atomic_percent": {"Al": 12.2, "Ca": 4.81, "O": 63.03, "Si": 19.96}, "how_its_cells_were_made": "The learned potential PET-MAD-S 1.6 cooled 6 melts of about 99 atoms (starting temperature 3800 to 4100 K) at 85 to 90 K/ps, with its pressure corrected to DFT's, to 45% of their starting temperature, and then to 300 K in a few ps. VASP, in r²SCAN+rVV10 without spin, then relaxed each glass's atoms and volume at 0 K. Springs kept the hot anions from pairing. So fast a quench leaves more disorder than a real glass has, and the composition may really crystallise or unmix.", "cell": "Number 5 of 6. One cell's values scatter about the glass's.", "atoms_in_the_cell": {"Al": 12, "Ca": 5, "O": 61, "Si": 19}, "structure": {"method": "A learned potential's quench, last relaxed in r²SCAN+rVV10 by our DFT code.", "cubic_cell_side_angstrom": 10.835, "positions_angstrom": {"Al": [[3.9, 9.02, 1.78], [8.0, 3.69, 0.74], [10.04, 1.81, 9.74], [10.36, 1.19, 5.37], [8.03, 6.54, 0.89], [5.47, 0.35, 6.74], [0.65, 3.72, 4.05], [3.51, 0.75, 10.82], [1.17, 9.86, 6.4], [7.19, 0.26, 9.47], [3.74, 4.16, 7.54], [10.59, 4.2, 0.93]], "Ca": [[2.99, 1.56, 5.27], [8.3, 9.29, 6.44], [6.88, 5.45, 8.27], [6.18, 6.39, 4.99], [0.47, 1.15, 2.25]], "O": [[3.05, 5.54, 8.29], [0.49, 2.2, 8.72], [2.46, 7.18, 10.19], [4.2, 8.08, 6.03], [8.57, 1.33, 8.76], [0.16, 6.52, 9.06], [5.1, 4.59, 6.28], [4.63, 2.39, 0.26], [8.38, 9.38, 4.09], [0.32, 7.3, 0.79], [4.44, 5.76, 2.81], [10.45, 6.44, 6.45], [7.49, 9.5, 8.86], [2.57, 2.93, 7.23], [4.93, 3.75, 8.73], [1.86, 6.37, 2.64], [1.82, 0.54, 7.04], [8.71, 6.92, 4.51], [1.01, 4.92, 0.02], [0.88, 2.02, 4.59], [6.58, 3.01, 4.6], [10.39, 10.37, 5.95], [7.27, 0.54, 6.66], [4.8, 7.35, 8.69], [4.64, 10.65, 5.29], [4.45, 5.6, 10.7], [10.49, 0.5, 0.01], [7.16, 3.09, 7.24], [6.91, 0.63, 3.26], [1.08, 8.45, 7.41], [2.64, 1.49, 1.44], [4.9, 7.76, 1.14], [6.95, 3.6, 10.18], [9.05, 5.13, 1.07], [2.35, 4.35, 4.2], [7.8, 0.27, 0.24], [10.72, 8.1, 3.23], [0.29, 3.4, 2.36], [2.86, 1.21, 9.33], [5.85, 1.3, 9.18], [2.1, 8.94, 1.93], [4.95, 2.01, 6.44], [8.32, 7.78, 2.03], [7.87, 6.97, 9.98], [4.29, 10.29, 0.68], [6.59, 5.67, 1.35], [9.36, 8.11, 8.05], [7.27, 2.91, 2.07], [3.07, 4.05, 1.74], [7.96, 5.35, 6.24], [9.55, 2.98, 0.09], [2.26, 9.7, 5.03], [9.37, 10.38, 2.08], [5.13, 9.84, 7.77], [9.49, 2.19, 6.47], [4.32, 8.82, 3.49], [9.37, 1.12, 3.93], [6.57, 7.68, 6.84], [4.77, 2.27, 2.91], [10.15, 4.62, 4.68], [9.39, 9.0, 10.57]], "Si": [[2.9, 5.17, 2.92], [6.42, 2.2, 3.18], [3.82, 9.28, 4.92], [9.11, 8.03, 3.38], [1.09, 7.74, 2.16], [1.02, 6.45, 10.42], [10.81, 7.37, 7.71], [3.69, 6.41, 9.47], [8.48, 8.36, 9.4], [8.18, 1.81, 7.22], [9.23, 10.42, 0.47], [9.34, 5.71, 5.51], [5.61, 2.79, 9.79], [8.41, 0.01, 3.34], [5.07, 6.21, 1.27], [3.77, 2.63, 1.67], [1.91, 1.73, 8.15], [5.98, 3.21, 6.1], [5.16, 8.28, 7.39]]}}, "density": {"method": "The volume that VASP's r²SCAN+rVV10 gave after the learned potential's quench.", "known_error": "It was 4% from the measured density (root mean square) in 45 oxide glasses and dense films.", "g_per_cm3": 2.66}, "thermal_conductivity": {"method": "Calculated by the harmonic theory of Allen and Feldman, in r²SCAN+rVV10 without spin, by our plane-wave PAW DFT code. That relaxed the cell's atoms again at its volume, to 0.003 eV/Å, and found its force constants by perturbation theory, at 500 eV and Γ. They were interpolated to 4×4×4 wavevectors, with the long-ranged forces of the Born charges. A mode's diffusivity sums its couplings to the others by the heat flux, and we gave that sum's delta function a Gaussian's standard deviation of 1.5 meV, which is four spacings of the lower half of the modes. The modes have Bose–Einstein statistics, and the structure is frozen at every temperature. Anharmonicity, the long free paths of sound waves, any electrons' heat and a film's interfaces are left out.", "known_error": "It usually reads low, and it failed its check on films. For about 55 bulk oxide glasses at room temperature, it gave a median 0.8 of the measured value, and 0.65 to 1.1 for eight in ten. About a quarter of those were measured as diffusivities, which we multiplied by our own heat capacities. For 19 oxide and nitride films the median was 0.8 too, but that range was 0.5 to 1.6, and it predicted the changes between one laboratory's films no better than assuming none. In–Zn and In–Ga–Zn oxides read 0.45 to 0.75, and no oxide of Hf or Zr could be checked. Other temperatures are nearly unchecked, and the cold values can be much lower still, as Si₃N₄'s was at 100 K.", "at_300_k_w_per_m_k": 0.945, "along_x_y_and_z_at_300_k_w_per_m_k": [0.922, 0.861, 1.05], "by_temperature_w_per_m_k": {"100 K": 0.453, "150 K": 0.643, "200 K": 0.776, "250 K": 0.873, "300 K": 0.945, "400 K": 1.04, "500 K": 1.1, "600 K": 1.14}}, "dielectric_response": {"method": "Perturbation theory in r²SCAN+rVV10 by our DFT code, on a shifted 2×2×2 mesh, with the ions' part from the harmonic modes at Γ. One soft mode can dominate that part in a cell.", "known_error": "These weren't themselves checked against measurements. In 356 oxide cells both constants were a median 2% above those of a method in VASP, whose static constant erred by about 25% against measured oxides. That one was 1.6 to 1.8 times too high for five of nine films with much La or Zr, and only 0.4 to 0.6 of the four highest measured constants, those of Nb₂O₅, SrTa₂O₆, LaLuO₃ and a bismuth borate.", "electronic_dielectric_constant": 2.49, "static_dielectric_constant": 6.94, "mean_born_charges_e": {"Al": 2.66, "Ca": 2.37, "O": -1.7, "Si": 3.16}}, "run_times": ["r²SCAN+rVV10 relaxation, perturbation theory with a field and Allen–Feldman sums in our DFT code (97 atoms): 364 s on 16 vCPUs (AMD EPYC)."]}